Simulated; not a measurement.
{"formula": "Co3Ni2Ga3", "space_group": "Pm", "property": "relaxed structure and formation energy", "method": {"name": "r²SCAN", "program": "dft", "known_error": "On magnetic metals in our tests, it missed measured formation enthalpies by 0.08 eV per atom and volumes by 2% on average. Its competing phases and elements may have used any of our builds. Put on one zero, their energies agreed within 0.13 meV per atom in nine of ten, but about one magnetic run in fifty ended in another state."}, "notes": ["The hull is built from a list of measured and predicted phases of these elements, in the same method. Most of those were relaxed by a learned potential and then loosely by DFT, which in a few left the potential's cell as it was.", "In our tests the cohesive energies of 22 transition metals missed by 0.4 eV per atom on average, and a compound carries its elements' errors in proportion.", "The states at the Fermi level are averaged over about 0.1 eV.", "A label such as Co1 counts that element's sites, in the structure's order.", "The formation energy is relative to ferromagnetic fcc Co (lower in r²SCAN than its usual form), ferromagnetic fcc Ni and α-Ga.", "Our list of phases has no other structure of this formula, so none was compared.", "r²SCAN puts the magnetic metals Cr, Fe and Co too low in energy beside many of their compounds, so one that has been made can seem unstable, most of all where that element is among its competing phases. In our tests, the formation energies of CoSb, Co₂P, Zr₂Co, HfCo₂, FeGe, FeSi and Cr₃Si lay about 0.1 to 0.2 eV per atom above measured ones, but those of Pt's alloys with Cr or Fe (CrPt₃, FePt, FePt₃ and Fe₃Pt) lay about as far below.", "r²SCAN can give a metal moments that are too large, or that the real one lacks, and can choose the wrong order."], "structure": {"cell": {"a": 4.952, "b": 4.054, "c": 4.986, "beta": 109.95}, "sites": [["Co", "1a", 0, 0, 0], ["Co", "1a", 0.5041, 0, 0.0089], ["Co", "1b", 0.7472, 0.5, 0.2588], ["Ni", "1a", 0.4999, 0, 0.5067], ["Ni", "1b", 0.2334, 0.5, 0.7477], ["Ga", "1a", -0.0006, 0, 0.502], ["Ga", "1b", 0.2524, 0.5, 0.2455], ["Ga", "1b", 0.7328, 0.5, 0.764]], "relaxed_in": "r²SCAN", "before_relaxation": {"source": "a calculated one from the Open Quantum Materials Database", "space_group": "Pm", "cell": {"a": 4.989, "b": 4.153, "c": 5.042, "beta": 114.52}, "sites": [["Co", "1a", 0, 0, 0], ["Co", "1a", 0.4978, 0, 0.0012], ["Co", "1b", 0.7234, 0.5, 0.2667], ["Ni", "1a", 0.5119, 0, 0.4976], ["Ni", "1b", 0.2056, 0.5, 0.7738], ["Ga", "1a", 0.0057, 0, 0.5012], ["Ga", "1b", 0.2345, 0.5, 0.2655], ["Ga", "1b", 0.7062, 0.5, 0.7802]]}}, "values": {"formation_energy_eV_per_atom": -0.214, "energy_above_hull_meV_per_atom": 52, "cohesive_energy_eV_per_atom": 4.21, "band_gap_eV": 0.0, "states_at_fermi_level_per_eV_per_atom": 0.46, "unenhanced_sommerfeld_coefficient_mJ_per_K2_per_mol_of_atoms": 1.09, "density_g_per_cm3": 8.88, "volume_Å3_per_atom": 11.76, "magnetic_order": "ferromagnetic", "kind_of_order_is_decided_in_this_method": true, "net_moment_μB_per_formula_unit": 5.27, "dimensions_of_bonding": 3, "is_polar": true, "nearest_neighbours_Å": {"Co–Ga": 2.43, "Ni–Ga": 2.45, "Co–Co": 2.47}, "neighbours": {"Co1 and Co3": "4 Co (2 at 2.47 to 2.48 and 2 at 2.91 Å), 6 Ga at 2.43 to 2.54 Å and 4 Ni at 2.78 to 2.92 Å", "Co2": "4 Co (3 at 2.47 and 1 at 2.48 Å), 4 Ni (1 at 2.49, 1 at 2.50 and 2 at 2.53 Å) and 6 Ga at 2.80 to 2.89 Å", "Ni1": "6 Ga at 2.46 to 2.49 Å, 6 Co (2 at 2.49 to 2.50 and 4 at 2.83 to 2.87 Å) and 2 Ni at 2.89 Å", "Ni2": "6 Ga (4 at 2.45, 1 at 2.51 and 1 at 2.54 Å), 5 Co (2 at 2.53, 1 at 2.78 and 2 at 2.83 Å) and 2 Ni at 2.89 Å", "Ga1": "4 Ni (2 at 2.45, 1 at 2.47 and 1 at 2.48 Å), 6 Co (4 at 2.47 to 2.50 and 2 at 2.82 to 2.89 Å) and 4 Ga (2 at 2.90 and 2 at 2.96 Å)", "Ga2": "6 Co (4 at 2.43 to 2.53 and 2 at 2.84 Å), 4 Ni (1 at 2.45, 2 at 2.49 and 1 at 2.54 Å) and 4 Ga (1 at 2.85, 1 at 2.86 and 2 at 2.90 Å)", "Ga3": "6 Co at 2.44 to 2.80 Å, 4 Ni (1 at 2.45, 2 at 2.46 and 1 at 2.51 Å) and 2 Ga at 2.85 and 2.86 Å"}, "lowest_mixture_of_other_formulas": [{"formula": "Ni2Ga3", "space_group": "P-3m1", "share_of_atoms": 0.625, "formation_energy_eV_per_atom": -0.426, "structure_is_from": "the Materials Project"}, {"formula": "Co", "share_of_atoms": 0.375}], "energy_above_that_mixture_meV_per_atom": 52}, "notes_on_the_results": {"notes": ["DFT reaches this structure both by itself and after a learned potential has taken the relaxation's first steps. No distortion of lower symmetry was looked for, except any that an order of spins or orbitals brings, so the crystal may be unstable against one."]}, "run_times": {"relaxation_and_ground_state": ["The learned potential PET-OMat, first guess at the structure, which DFT may not use (8 atoms): 12 s on 4 vCPUs (AMD EPYC).", "r²SCAN single point, 3 runs (8 atoms): from 17 s (490 k-points, light settings) to 35 s (90 k-points, spin-polarised) on 4 vCPUs, summing to 70 s.", "r²SCAN single point, 33 runs (spin-polarised): from 9 s (8 atoms, 480 k-points, light settings) to 75 s (16 atoms, 256 k-points, light settings) on 16 vCPUs, summing to 15 min.", "r²SCAN relaxation, 7 runs (spin-polarised): from 12 s (8 atoms, 160 k-points, 5 steps) to 1.9 min (16 atoms, 224 k-points, 6 steps) on 16 vCPUs (AMD EPYC), summing to 5.6 min.", "r²SCAN single point with band energies (8 atoms, 960 k-points, bands at 586 k-points, spin-polarised): 36 s on 16 vCPUs (AMD EPYC).", "Together these used 5.8 vCPU-hours."]}}